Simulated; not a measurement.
{"formula": "ScTi2Te4", "space_group": "C2/m", "property": "relaxed structure and formation energy", "method": {"name": "r²SCAN+rVV10", "program": "dft", "known_error": "On compounds with a large volume per atom in our tests, it missed measured formation enthalpies by 0.06 eV per atom and volumes by 1.7% on average. Its competing phases and elements may have used any of our builds. Put on one zero, their energies agreed within 0.13 meV per atom in nine of ten, but about one magnetic run in fifty ended in another state."}, "notes": ["A learned potential took the relaxation's first steps, and DFT finished it. No distortion of lower symmetry was looked for, except any that an order of spins or orbitals brings, so the crystal may be unstable against one.", "The values with spin–orbit coupling rest on a further run, with no atom moved and the spins started along c. All the others leave it out.", "The hull is built from a list of measured and predicted phases of these elements, in the same method. Most of those were relaxed by a learned potential and then loosely by DFT, which in a few left the potential's cell as it was.", "In our tests the cohesive energies of 22 transition metals missed by 0.4 eV per atom on average, and a compound carries its elements' errors in proportion.", "The states at the Fermi level are averaged over about 0.1 eV.", "A label such as Te1 counts that element's sites, in the structure's order.", "The formation energy is relative to hcp Sc (ferromagnetic in r²SCAN+rVV10, unlike the real metal; the moments lower that metal by about 40 meV per Sc atom), ω-Ti (lower in r²SCAN+rVV10 than its usual form) and trigonal Te.", "Our list of phases has no other structure of this formula, so none was compared.", "r²SCAN+rVV10 can give a metal moments that are too large, or that the real one lacks, and can choose the wrong order."], "caution": "Some of these results are doubtful; see the notes after them.", "values": {"formation_energy_eV_per_atom": -1.065, "energy_above_hull_meV_per_atom": 7, "cohesive_energy_eV_per_atom": 4.5, "band_gap_eV": 0.0, "states_at_fermi_level_per_eV_per_atom": 0.4, "unenhanced_sommerfeld_coefficient_mJ_per_K2_per_mol_of_atoms": 0.95, "density_g_per_cm3": 5.9, "volume_Å3_per_atom": 26.19, "magnetic_order": "antiferromagnetic", "kind_of_order_is_decided_in_this_method": false, "net_moment_μB_per_formula_unit": 0.0, "formation_energy_with_spin_orbit_eV_per_atom": -1.056, "band_gap_with_spin_orbit_eV": 0.0, "states_at_fermi_level_with_spin_orbit_per_eV_per_atom": 0.41, "dimensions_of_bonding": 3, "is_polar": false, "nearest_neighbours_Å": {"Ti–Te": 2.76, "Sc–Te": 2.88}, "neighbours": {"Sc": "6 Te (2 at 2.88 and 4 at 2.92 Å) and 2 Ti at 3.38 Å [ScTe₆ octahedron, angles 85 to 95°]", "Ti": "6 Te at 2.76 to 2.98 Å, 1 Sc at 3.38 Å and 2 Ti at 3.48 Å [TiTe₆ octahedron, angles 78 to 102°]", "Te1": "3 Ti (1 at 2.76 and 2 at 2.77 Å) and 1 Sc at 2.88 Å", "Te2": "3 Ti (2 at 2.91 and 1 at 2.98 Å) and 2 Sc at 2.92 Å"}, "shortest_distances_of_other_pairs_Å": {"Sc–Sc": 3.94}, "lowest_mixture_of_other_formulas": [{"formula": "Ti3Te4", "space_group": "C2/m", "share_of_atoms": 0.562, "formation_energy_eV_per_atom": -0.875, "structure_is_from": "the Materials Project"}, {"formula": "Sc2Te3", "space_group": "Fddd", "share_of_atoms": 0.357, "formation_energy_eV_per_atom": -1.442, "structure_is_from": "the Materials Project"}, {"formula": "Ti5Te4", "space_group": "I4/m", "share_of_atoms": 0.08, "formation_energy_eV_per_atom": -0.797, "structure_is_from": "the Materials Project"}], "energy_above_that_mixture_meV_per_atom": 7}, "structure": {"cell": {"a": 14.841, "b": 3.942, "c": 7.012, "beta": 116.63}, "sites": [["Sc", "2a", 0, 0, 0], ["Ti", "4i", 0.253, 0, 0.2981], ["Te", "4i", 0.1137, 0, 0.458], ["Te", "4i", 0.3602, 0, 0.0256]], "relaxed_in": "r²SCAN+rVV10", "before_relaxation": {"source": "a calculated one from the Alexandria database", "space_group": "C2/m", "cell": {"a": 14.963, "b": 3.877, "c": 6.986, "beta": 116.96}, "sites": [["Sc", "2a", 0, 0, 0], ["Ti", "4i", 0.2498, 0, 0.2998], ["Te", "4i", 0.1132, 0, 0.4608], ["Te", "4i", 0.3594, 0, 0.0289]]}}, "notes_on_the_results": {"notes": ["Through its 6 Te, Sc shares faces with 2 Ti, edges with 2 Sc, and corners with 12 Ti. Through its 6 Te, Ti shares a face with 1 Sc, edges with 6 Ti, and corners with 6 Sc.", "The magnetic order is undecided, since the lowest states are too close to rank with confidence."]}, "run_times": {"relaxation_and_ground_state": ["The learned potential PET-MAD, first guess at the structure, which DFT may not use (7 atoms): 22 s on 4 vCPUs (AMD EPYC).", "r²SCAN+rVV10 single point, 2 runs (7 atoms): 14 s (48 k-points, spin-polarised) and 15 s (240 k-points, light settings) on 4 vCPUs (AMD EPYC).", "r²SCAN+rVV10 single point, 19 runs (spin-polarised): from 9 s (7 atoms, 240 k-points, light settings) to 1.8 min (28 atoms, 72 k-points, light settings) on 16 vCPUs (AMD EPYC), summing to 9.0 min.", "r²SCAN+rVV10 relaxation, 2 runs (spin-polarised, 6 steps): 18 s (7 atoms, 240 k-points) and 85 s (28 atoms, 54 k-points) on 16 vCPUs (AMD EPYC).", "r²SCAN+rVV10 single point with band energies (14 atoms, 320 k-points, bands at 207 k-points, spin-polarised): 77 s on 16 vCPUs (AMD EPYC).", "r²SCAN+rVV10 single point with density of states (14 atoms, 56 k-points, 448-point k-mesh for the density of states, spin-polarised): 32 s on 16 vCPUs (AMD EPYC).", "r²SCAN+rVV10+SOC single point with density of states (14 atoms, 56 k-points, 448-point k-mesh for the density of states): 1.8 min on 16 vCPUs (AMD EPYC).", "Together these used 3.9 vCPU-hours."]}}